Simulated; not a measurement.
{"formula": "Ba2Ta6O15(TeO3)2", "space_group": "C2/m", "property": "Seebeck coefficient against doping and temperature", "of": {"carriers": "holes"}, "method": {"name": "Boltzmann equation at a constant relaxation time, on r²SCAN's bands with spin–orbit coupling", "program": "The DFT code and BoltzTraP2 26.3.1", "known_error": "In our only tests with gaps over 1 eV in r²SCAN, on three oxides and TiCoSb, whose gaps reach 2.2 eV, it fell short of all 14 measured coefficients, typically by a third. Our checks add no k-points between the lines that a note describes, so a value can occasionally be off by several times what they show, above all where many bands cross near an edge, as in a supercell."}, "notes": ["Each mass is that of one parabolic band with as many holes and the same conductivity or Seebeck coefficient.", "While one sign of carrier conducts, the coefficient depends on how the relaxation time changes with energy, and not on its length. The second set of values has scattering in proportion to the density of states, which in doped crystals missed measurements by more, nearly always falling short, and sometimes had the wrong sign.", "Doping only moves the Fermi level in the static crystal's bands, which is crude at 10²¹ per cm³. Phonon drag and polarons are left out, and whether the crystal can be so doped or so heated isn't calculated.", "The remaining notes are on the crystal's structure and ground state.", "In a wide-gap oxide of Ti, V, Nb, Ta, Mo or W, the gap in r²SCAN is typically 0 to 15% below the measured edge of absorption, by our tests."], "caution": "Some of these results are doubtful; see the notes after them.", "values": {"net_doping_per_cm3": [1e+18, 1e+19, 1e+20, 1e+21], "seebeck_coefficient_microvolt_per_K": {"300 K": [712, 514, 320, 150], "600 K": [790, 592, 394, 198], "900 K": [818, 620, 422, 222]}, "seebeck_coefficient_with_scattering_by_density_of_states_microvolt_per_K": {"300 K": [639, 441, 247, 103], "600 K": [750, 552, 356, 173], "900 K": [794, 595, 398, 203]}, "seebeck_coefficient_by_axis_microvolt_per_K": {"best conducting": {"300 K": [728, 530, 336, 161], "600 K": [794, 596, 397, 198], "900 K": [811, 613, 414, 212]}, "second": {"300 K": [672, 474, 280, 117], "600 K": [777, 578, 382, 197], "900 K": [839, 640, 443, 252]}, "third": {"300 K": [720, 522, 325, 126], "600 K": [802, 604, 406, 216], "900 K": [873, 674, 477, 286]}}, "conductivity_over_relaxation_time_1e18_per_ohm_m_s": {"300 K": [0.0066, 0.066, 0.64, 5.5], "600 K": [0.0052, 0.052, 0.52, 4.9], "900 K": [0.0045, 0.045, 0.45, 4.3]}, "conductivity_over_relaxation_time_by_axis_1e18_per_ohm_m_s": {"best conducting": {"300 K": [0.014, 0.14, 1.4, 12], "600 K": [0.012, 0.12, 1.2, 11], "900 K": [0.01, 0.1, 1.0, 9.7]}, "second": {"300 K": [0.0058, 0.058, 0.54, 3.7], "600 K": [0.0035, 0.035, 0.35, 3.0], "900 K": [0.0031, 0.031, 0.31, 2.9]}, "third": {"300 K": [0.00029, 0.0029, 0.029, 0.25], "600 K": [0.00023, 0.0023, 0.023, 0.21], "900 K": [0.00023, 0.0023, 0.023, 0.23]}}, "fermi_level_below_the_valence_band_top_eV": {"300 K": [-0.15, -0.09, -0.03, 0.05], "600 K": [-0.36, -0.24, -0.12, 0.01], "900 K": [-0.59, -0.41, -0.23, -0.04]}, "conductivity_mass_in_electron_masses": {"300 K": [4.2, 4.2, 4.4, 5.2], "600 K": [5.4, 5.4, 5.5, 5.8], "900 K": [6.3, 6.3, 6.3, 6.6]}, "seebeck_mass_in_electron_masses": {"300 K": [5.4, 5.4, 5.6, 6.1], "600 K": [5.0, 5.0, 5.0, 4.7], "900 K": [4.1, 4.1, 4.1, 3.9]}, "highest_power_factor_over_relaxation_time_1e10_W_per_m_K2_s": {"300 K": 12, "600 K": 19, "900 K": 21}, "doping_at_that_power_factor_per_cm3": {"300 K": 1e+21, "600 K": 1e+21, "900 K": 1e+21}, "seebeck_coefficient_at_that_power_factor_microvolt_per_K": {"300 K": 153, "600 K": 198, "900 K": 222}, "gap_of_these_bands_eV": 3.31}, "structure": {"cell": {"a": 16.751, "b": 5.694, "c": 9.613, "beta": 96.77}, "sites": [["Ba", "4i", 0.1372, 0, 0.5283], ["Ta", "4i", 0.0996, 0, 0.9192], ["Ta", "4i", 0.3236, 0, 0.8264], ["Ta", "4i", 0.4793, 0, 0.3355], ["Te", "4i", 0.2748, 0, 0.2481], ["O", "2a", 0, 0, 0], ["O", "4h", 0, 0.2791, 0.5], ["O", "4i", 0.2093, 0, 0.8479], ["O", "4i", 0.358, 0, 0.3975], ["O", "4i", 0.4181, 0, 0.721], ["O", "8j", 0.066, 0.2412, 0.7792], ["O", "8j", 0.1454, 0.2487, 0.0536], ["O", "8j", 0.218, 0.2404, 0.3307]], "relaxed_in": "r²SCAN", "starting_structure": "a measured one from the Crystallography Open Database"}, "ground_state": {"method": "r²SCAN", "program": "dft", "energy_above_hull_meV_per_atom": 0, "magnetic_order": "none"}, "notes_on_the_results": {"notes": ["The bands have a gap of 3.31 eV, against a gap of 3.41 eV without spin–orbit coupling.", "Within 0.3 eV of their top, the valence bands have maxima at the zone-boundary point k = (1, 0, −0.5) (one valley), at the zone-boundary point k = (1, 0, −0.5) (one valley, 0.20 eV lower), at the zone-boundary point k = (1, 0, 0) (one valley, 0.21 eV lower) and at a point near k = (0.69, 0, −0.15) (2 valleys, 0.28 eV lower). Here k is in the reciprocal axes of the conventional cell. Valleys with a barrier of under 15 meV between them count as one. Where two bands cross, the interpolation can make the crossing look like a valley.", "The sums count the calculated bands' states within 1.2 eV of the band edges, with BoltzTraP2's limit on the Fermi function's argument (fd._FD_XMAX) set to 60. For the second set, our script finds the mean squared velocity at each energy in bins of 0.005 meV, on up to eight randomly shifted k-meshes.", "BoltzTraP2 interpolated the bands from 2,143 k-points that symmetry leaves distinct, and misses further points near the edges by about 1 meV. The crystal's lattice planes lie up to 9.5 Å apart, so each k-point near a band edge was put on a line of 16 across the zone, at right angles to those planes. As a check, the sums were repeated with lines of half as many, and with a Fourier series that is smoother from one line to the next, each time with other random shifts. That changes the given tables of Seebeck coefficients and conductivities by 1% or less, with a coefficient's size taken as at least 86 μV/K and at most 500.", "The values without an axis are for grains of all orientations side by side. In so low a symmetry the axes are the conductivity's principal ones, which are found anew at each doping and temperature. It can conduct under 5% as well along the third as it does at best, so the coefficient there is of little use.", "The highest power factor is sought among the dopings of 10¹⁷ to 10²¹ per cm³ that give the coefficient the carriers' own sign, and leave the Fermi level within 0.5 eV of the gap. At 600 and 900 K it is still rising at one of those limits."]}, "run_times": {"this_property": ["r²SCAN+SOC single point with band energies, 4 runs (31 atoms, 24 k-points): from 44 s (bands at 33 k-points) to 2.0 min (bands at 93 k-points) on 16 vCPUs (AMD EPYC), summing to 5.8 min.", "r²SCAN+SOC single point with band energies, 12 runs (31 atoms, 24 k-points): from 3.5 min (bands at 157 k-points) to 14 min (bands at 156 k-points) on 16 vCPUs (Intel Xeon), summing to 1.7 h.", "BoltzTraP2, band interpolation and Boltzmann transport, 3 runs (31 atoms, 24 bands): from 30 s (1,083 irreducible k-points) to 49 s (2,143 irreducible k-points) on 4 vCPUs (AMD EPYC), summing to 2.1 min.", "BoltzTraP2, band interpolation and search for valleys (31 atoms, 24 bands, 275 irreducible k-points): 3 s on 4 vCPUs (AMD EPYC).", "Together these used 29 vCPU-hours."]}}